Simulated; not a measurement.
{"formula": "Ba3GaN3", "space_group": "P6_3/m", "property": "band gap under pressure", "method": {"name": "r²SCAN, from cells of slightly less and more volume with the shape and atoms relaxed, at 0 K", "program": "dft", "known_error": "In our tests of r²SCAN on nine mostly stiff crystals without moments, the gap's dE/d ln V was on average 1.0 eV from the measured one and its dE/dP 7 meV per GPa, though a soft crystal's error per GPa can be many times that."}, "caution": "Some of these results are doubtful; see the notes after them.", "values": {"gap_slope_with_pressure_meV_per_GPa": 5.0, "gap_slope_with_log_volume_eV": -0.22, "least_direct_gap_slope_with_log_volume_eV": -0.44, "hydrostatic_bulk_modulus_GPa": 43.2}, "structure": {"cell": {"a": 8.013, "c": 5.764}, "sites": [["Ba", "6h", 0.3615, 0.0691, 0.25], ["Ga", "2c", "1/3", "2/3", 0.25], ["N", "6h", 0.1085, 0.6914, 0.25]], "relaxed_in": "r²SCAN", "starting_structure": "a calculated one from the Materials Project"}, "ground_state": {"method": "r²SCAN", "program": "dft", "energy_above_hull_meV_per_atom": 0, "band_gap_eV": 0.63, "magnetic_order": "none"}, "notes_on_the_results": {"notes": ["With 2% less and more volume (steps of 0.02 in ln V), and the shape and atoms relaxed, the pressure changes by +0.95 and −0.78 GPa, which is a bulk modulus of 43.2 GPa. Each 1% of volume changes a by 0.45% and c by 0.11%.", "The r²SCAN gap changes by +6 meV when squeezed and by −2 meV when stretched, so dE/d ln V is −0.22 eV and dE/dP is 5.0 meV per GPa. The two sides differ, so that slope is rough.", "The least direct gap changes by +13 meV when squeezed and by −5 meV when stretched, so its dE/d ln V is −0.44 eV and its dE/dP is 10.2 meV per GPa. The two sides differ, so that slope is rough.", "A slope of under 1 eV in the volume is within the method's error, so even its sign is unsure.", "The remaining notes are on the crystal's structure and ground state.", "At its size, the gap in r²SCAN is typically 20 to 40% too narrow, by our tests, and can be under half the real one."]}, "run_times": {"this_property": ["r²SCAN relaxation in a fixed cell, 7 runs (14 atoms, 175 k-points): from 7 s (1 step) to 12 s (3 steps) on 16 vCPUs (AMD EPYC), summing to 67 s.", "r²SCAN single point with band energies, 3 runs (14 atoms, 96 k-points, bands at 34 k-points): 18 to 19 s each on 4 vCPUs (AMD EPYC), summing to 55 s.", "Together these used 22 vCPU-minutes."]}}